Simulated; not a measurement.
{"formula": "BaAu2S2", "space_group": "I4_1/amd", "property": "surface energy and band edges", "of": {"face": "(0 0 1)", "termination": "half a plane of Au, with BaS2 at 1.60 Å beneath it as cut"}, "method": {"name": "r²SCAN+rVV10 on a slab, with HSE06 for the band edges that are marked so", "program": "dft", "known_error": "In our tests on ten faces, ionisation energies were on average 0.4 eV off in HSE06 and 0.8 in r²SCAN, and up to 1.1 and 1.7 too low (MgO), and seven faces' affinities 0.3 and 0.4 eV off on average, and up to 0.9 and 1.2; the surface energy is untested."}, "notes": ["The band edges are the crystal's own, and leave out the face's states in the gap.", "The cut leaves half of one plane on each side, and a face that ends in a whole plane can have very different values.", "The cut breaks 4.9 Au–S (2.31 Å) and 4.9 Ba–S (3.14 Å) bonds per nm², for the two new faces together.", "The slab is bare and stoichiometric. A learned potential (PET-OMat) chose its cut and starting positions, from which r²SCAN+rVV10 relaxed it, with its middle held. A reconstruction may have been missed.", "The values leave out spin–orbit coupling.", "The remaining notes are on the crystal's structure and ground state.", "The gap in r²SCAN+rVV10 is typically 20 to 30% too narrow, by our tests."], "caution": "Some of these results are doubtful; see the notes after them.", "values": {"surface_energy_J_per_m2": 0.65, "ionisation_energy_eV": 4.7, "electron_affinity_eV": 2.9, "ionisation_energy_hse06_eV": 5.09, "electron_affinity_hse06_eV": 2.62, "gap_at_face_eV": 1.05, "filled_surface_states_above_valence_top_eV": 0.11, "empty_surface_states_below_conduction_bottom_eV": 0.63, "tensile_surface_stress_averaged_over_directions_N_per_m": 0.2, "outer_atoms_move_out_from_slab_middle_A": {"Au": -1.87}}, "structure": {"origin_choice": 2, "cell": {"a": 6.411, "c": 12.801}, "sites": [["Ba", "4a", 0, 0.75, 0.125], ["Au", "8d", 0, 0, 0.5], ["S", "8e", 0, 0.25, 0.1201]], "relaxed_in": "r²SCAN+rVV10", "starting_structure": "a measured one from the Crystallography Open Database", "slab": {"atoms": 30, "thickness_A": 19.2, "surface_cell": {"a": 6.41, "b": 6.41, "gamma": 90.0}}}, "ground_state": {"method": "r²SCAN+rVV10", "program": "dft", "energy_above_hull_meV_per_atom": 0, "magnetic_order": "none"}, "notes_on_the_results": {"notes": ["Relaxing moves Au atoms by up to 1.9 Å, so the values are of a face that has rearranged, and may no longer end as it was cut.", "Another cut of this face gives 0.71 J/m²."]}, "run_times": {"this_property": ["The learned potential PET-OMat, first guess at the structure, which DFT may not use (10 atoms): 7 s on 4 vCPUs (Intel Xeon).", "The learned potential PET-OMat, screening and relaxations of candidate slabs, 3 runs (at most 128 atoms): from 82 s (1 face) to 8.1 min (12 faces) on 16 vCPUs, summing to 11 min.", "r²SCAN+rVV10 relaxation in a fixed cell, 8 runs (cell with vacuum): from 24 s (20 atoms, 9 k-points, 6 steps) to 4.0 min (100 atoms, 4 k-points, 8 steps) on 16 vCPUs (AMD EPYC), summing to 10 min.", "r²SCAN+rVV10 single point (60 atoms, 4 k-points, cell with vacuum): 4 s on one H100 GPU.", "r²SCAN+rVV10 single point, 7 runs: from 16 s (10 atoms, 80 k-points) to 47 s (40 atoms, 4 k-points, cell with vacuum) on 4 vCPUs, summing to 3.4 min.", "r²SCAN+rVV10 single point, 12 runs: from 21 s (20 atoms, 25 k-points, cell with vacuum) to 1.7 min (40 atoms, 81 k-points, cell with vacuum) on 16 vCPUs, summing to 9.6 min.", "r²SCAN+rVV10 single point with band energies, 4 runs (cell with vacuum): from 62 s (30 atoms, 25 k-points, bands at 16 k-points) to 4.4 min (100 atoms, 4 k-points, bands at 14 k-points) on 16 vCPUs (AMD EPYC), summing to 9.2 min.", "r²SCAN+rVV10 single point with band energies (10 atoms, 32 k-points, bands at 1 k-point): 11 s on 4 vCPUs (AMD EPYC).", "HSE06 single point with band energies (10 atoms, 32 k-points, bands at 1 k-point): 17 s on 16 vCPUs (Intel Xeon).", "HSE06 single point, 2 runs (60 atoms, cell with vacuum): 58 min (2 k-points) and 4.8 h (4 k-points) on 32 vCPUs.", "HSE06 single point, 2 runs (cell with vacuum): 4.0 min (20 atoms, 9 k-points) and 18 min (40 atoms, 4 k-points) on 16 vCPUs (AMD EPYC).", "Together these used 200 vCPU-hours and 4 s of an H100.", "These runs were for 5 cuts of its faces together."]}}